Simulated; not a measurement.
{"formula": "RuP2", "space_group": "Pnnm", "property": "the gap and the moments in a hybrid functional", "method": {"name": "a hybrid functional, starting from the crystal as relaxed in r²SCAN", "program": "dft", "settings": {"hybrid": "r2SCAN0"}, "run_in": "r²SCAN0", "as_run": ["The DFT code calculated the crystal as relaxed in r²SCAN, with no atom moved, in r²SCAN0, which has 25% exact exchange at every range, with the rest of exchange and correlation from r²SCAN."], "in_general": "Bands and any moments are made self-consistent in the hybrid from the ground state's magnetic order, with atoms held and without spin–orbit coupling. The less a crystal screens, the more exact exchange it needs. In our tests against 125 nonmagnetic solids' measured gaps, HSE06 was mostly nearer where PBE0 gave under 5 eV, which averaged 0.5 too wide. PBE0 was nearer above. Beyond 6.5 eV both fell short. The DFT code gives the levels and the moments, and our own scripts find the band edges among them."}, "notes": ["The DFT code calculated the crystal as relaxed in r²SCAN, with no atom moved, in r²SCAN0, which has 25% exact exchange at every range, with the rest of exchange and correlation from r²SCAN."], "structure": {"cell": {"a": 5.116, "b": 5.902, "c": 2.896}, "sites": [["Ru", "2a", 0, 0, 0], ["P", "4g", 0.1628, 0.3736, 0]], "relaxed_in": "r²SCAN", "starting_structure": "a measured one from the Crystallography Open Database"}, "values": {"band_gap_by_r²SCAN0_in_eV": 1.8}, "notes_on_the_results": {"notes": ["Band gap (r²SCAN0): 1.80 eV, indirect, from a point near k = (0.49, 0.5, 0.14) to a point near k = (0, 0, 0.2). The least direct gap is 2.62 eV, at a point near k = (0, 0.27, 0.24). r²SCAN's own gap is 0.62 eV, and its least direct gap is 1.12 eV. Here k is in the reciprocal axes of the conventional cell."]}, "run_times": {"this_calculation": ["r²SCAN0 single point (6 atoms, 250 k-points): 12 s on 16 vCPUs (Intel Xeon).", "r²SCAN0 single point with band energies (6 atoms, 250 k-points, bands at 7 k-points): 29 s on 16 vCPUs (Intel Xeon).", "Together these used 11 vCPU-minutes."]}}